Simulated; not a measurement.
{"material": "amorphous Ga₆₅In₂₇Zn₈ oxide", "nominal_atomic_percent": {"Ga": 26.42, "In": 10.98, "O": 59.35, "Zn": 3.25}, "how_its_cells_were_made": "The learned potential PET-MAD-S 1.6 cooled 6 melts of about 101 atoms (starting temperature 2900 to 3600 K) at 65 to 79 K/ps, with its pressure corrected to DFT's, to 45% of their starting temperature, and then to 300 K in a few ps. VASP, in r²SCAN+rVV10 without spin, then relaxed each glass's atoms and volume at 0 K. Springs kept the hot anions from pairing. So fast a quench leaves more disorder than a real glass has, and the composition may really crystallise or unmix.", "cell": "Number 5 of 6. One cell's values scatter about the glass's.", "atoms_in_the_cell": {"Ga": 27, "In": 11, "O": 60, "Zn": 3}, "structure": {"method": "A learned potential's quench, last relaxed in r²SCAN+rVV10 by our DFT code.", "cubic_cell_side_angstrom": 10.676, "positions_angstrom": {"Ga": [[7.27, 0.28, 4.64], [8.86, 2.94, 4.73], [2.7, 4.2, 8.1], [0.27, 4.14, 2.79], [10.45, 10.02, 0.86], [7.65, 5.06, 6.86], [2.45, 6.26, 4.22], [8.84, 7.03, 9.35], [4.91, 4.04, 4.88], [0.01, 4.83, 8.86], [8.48, 5.2, 1.18], [4.36, 6.93, 1.56], [7.66, 10.01, 9.66], [4.71, 9.14, 10.67], [0.71, 6.89, 0.77], [0.11, 9.15, 8.32], [4.07, 1.89, 9.92], [2.39, 10.44, 10.44], [5.75, 3.7, 1.9], [1.13, 3.21, 5.64], [3.33, 1.58, 5.86], [5.64, 2.6, 7.68], [2.73, 7.43, 8.8], [5.67, 0.42, 1.82], [4.79, 6.61, 6.55], [8.35, 2.71, 9.25], [10.41, 0.18, 5.44]], "In": [[7.19, 6.36, 4.08], [7.47, 8.33, 1.61], [7.54, 8.65, 6.6], [2.83, 4.61, 0.77], [0.66, 2.27, 10.53], [5.44, 5.59, 9.51], [5.03, 9.06, 4.05], [1.99, 8.87, 5.92], [10.35, 6.07, 6.13], [2.95, 1.79, 2.54], [4.77, 9.9, 7.55]], "O": [[8.03, 0.97, 9.08], [8.73, 10.08, 5.4], [2.24, 2.08, 4.48], [10.34, 5.5, 1.66], [8.86, 9.19, 0.25], [6.04, 10.14, 5.76], [3.34, 9.22, 9.34], [1.06, 4.63, 4.38], [7.34, 2.05, 4.57], [0.7, 9.74, 9.94], [7.23, 3.45, 7.91], [9.02, 8.58, 8.33], [10.34, 2.03, 5.5], [0.68, 9.82, 4.21], [0.58, 10.22, 6.93], [9.46, 3.14, 2.99], [6.47, 4.84, 5.35], [0.95, 4.82, 7.21], [5.92, 7.58, 5.39], [2.37, 2.78, 6.96], [4.89, 2.57, 6.01], [7.21, 4.84, 2.48], [6.53, 2.03, 1.57], [4.26, 0.33, 0.34], [7.78, 6.58, 0.11], [0.47, 8.42, 1.78], [2.28, 1.4, 9.58], [10.51, 6.46, 9.88], [5.05, 1.08, 8.49], [6.52, 9.13, 8.42], [10.13, 3.07, 9.02], [8.21, 3.65, 0.18], [5.09, 7.37, 10.47], [5.82, 7.4, 2.68], [3.33, 10.52, 6.18], [9.07, 4.43, 5.72], [9.89, 1.11, 0.85], [3.75, 8.71, 1.59], [3.6, 5.84, 8.26], [3.74, 5.49, 5.39], [4.48, 3.55, 8.89], [4.5, 3.51, 3.24], [3.77, 8.06, 7.09], [8.67, 7.46, 3.06], [6.4, 9.81, 0.47], [3.92, 2.78, 0.87], [2.37, 6.71, 10.62], [1.43, 3.22, 1.68], [1.19, 7.74, 7.75], [1.69, 4.16, 9.71], [0.88, 7.18, 4.88], [4.35, 0.33, 3.17], [9.02, 5.6, 8.13], [6.25, 6.09, 7.7], [6.83, 10.06, 3.04], [3.1, 8.19, 4.2], [8.45, 6.92, 5.87], [1.7, 0.17, 1.49], [4.96, 5.1, 0.83], [2.85, 6.0, 2.43]], "Zn": [[2.2, 9.3, 2.69], [8.45, 2.18, 1.58], [10.28, 8.25, 3.66]]}}, "density": {"method": "The volume that VASP's r²SCAN+rVV10 gave after the learned potential's quench.", "known_error": "It was 4% from the measured density (root mean square) in 45 oxide glasses and dense films.", "g_per_cm3": 5.87}, "thermal_conductivity": {"method": "Calculated by the harmonic theory of Allen and Feldman, in r²SCAN+rVV10 without spin, by our plane-wave PAW DFT code. That relaxed the cell's atoms again at its volume, to 0.003 eV/Å, and found its force constants by perturbation theory, at 500 eV and Γ. They were interpolated to 4×4×4 wavevectors, with the long-ranged forces of the Born charges. A mode's diffusivity sums its couplings to the others by the heat flux, and we gave that sum's delta function a Gaussian's standard deviation of 1 meV, which is four spacings of the lower half of the modes. The modes have Bose–Einstein statistics, and the structure is frozen at every temperature. Anharmonicity, the long free paths of sound waves, any electrons' heat and a film's interfaces are left out.", "known_error": "It usually reads low, and it failed its check on films. For about 55 bulk oxide glasses at room temperature, it gave a median 0.8 of the measured value, and 0.65 to 1.1 for eight in ten. About a quarter of those were measured as diffusivities, which we multiplied by our own heat capacities. For 19 oxide and nitride films the median was 0.8 too, but that range was 0.5 to 1.6, and it predicted the changes between one laboratory's films no better than assuming none. In–Zn and In–Ga–Zn oxides read 0.45 to 0.75, and no oxide of Hf or Zr could be checked. Other temperatures are nearly unchecked, and the cold values can be much lower still, as Si₃N₄'s was at 100 K.", "at_300_k_w_per_m_k": 0.863, "along_x_y_and_z_at_300_k_w_per_m_k": [0.862, 0.86, 0.868], "by_temperature_w_per_m_k": {"100 K": 0.491, "150 K": 0.644, "200 K": 0.746, "250 K": 0.815, "300 K": 0.863, "400 K": 0.922, "500 K": 0.954, "600 K": 0.973}}, "dielectric_response": {"method": "Perturbation theory in r²SCAN+rVV10 by our DFT code, on a shifted 2×2×2 mesh, with the ions' part from the harmonic modes at Γ. One soft mode can dominate that part in a cell.", "known_error": "These weren't themselves checked against measurements. In 356 oxide cells both constants were a median 2% above those of a method in VASP, whose static constant erred by about 25% against measured oxides. That one was 1.6 to 1.8 times too high for five of nine films with much La or Zr, and only 0.4 to 0.6 of the four highest measured constants, those of Nb₂O₅, SrTa₂O₆, LaLuO₃ and a bismuth borate.", "electronic_dielectric_constant": 3.92, "static_dielectric_constant": 16.0, "mean_born_charges_e": {"Ga": 2.97, "In": 3.29, "O": -2.05, "Zn": 2.17}}, "run_times": ["r²SCAN+rVV10 relaxation, perturbation theory with a field and Allen–Feldman sums in our DFT code (101 atoms): 627 s on 16 vCPUs (AMD EPYC)."]}